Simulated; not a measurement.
{"formula": "Bi8Se3", "space_group": "R-3m", "property": "vacancy", "of": {"defect": "Bi vacancy", "site": ["Bi", "6c", 0, 0, 0.3609], "charge": 0}, "method": {"name": "r²SCAN+rVV10 supercell, relaxed in a fixed cell", "program": "dft", "known_error": "In 25 pure metals the vacancy's energy was 0.3 eV from the measured one on average and up to 1.1 eV off; no alloy or metallic compound was checked, and of magnetic compounds only two oxides, whose O vacancies were 0.3 and 0.9 eV too high."}, "notes": ["It is in a supercell of 77 atoms that repeats every 11.6 Å.", "An element's sites are numbered in the order in which the structure lists them.", "The values leave out spin–orbit coupling."], "caution": "Some of these results are doubtful; see the notes after them.", "values": {"formation_energy_with_its_atom_put_in_its_element_eV": 0.47, "the_same_with_no_atom_moved_eV": 1.06, "element_as": "rhombohedral Bi (space group R-3m)", "change_of_net_moment_muB": 0.0}, "structure": {"cell": {"a": 4.368, "c": 64.606}, "sites": [["Bi", "6c", 0, 0, 0.0873], ["Bi", "6c", 0, 0, 0.1797], ["Bi", "6c", 0, 0, 0.3609], ["Bi", "6c", 0, 0, 0.4467], ["Se", "3a", 0, 0, 0], ["Se", "6c", 0, 0, 0.2833]], "relaxed_in": "r²SCAN+rVV10", "starting_structure": "a calculated one, made by putting other elements into a structure from the Materials Project or the Crystallography Open Database and relaxing it with the learned potential PET-OMat"}, "ground_state": {"method": "r²SCAN+rVV10", "program": "dft", "energy_above_hull_meV_per_atom": 7, "magnetic_order": "none"}, "notes_on_the_results": {"notes": ["Of the sites that DFT relaxed, the cheapest is Bi3. The energy with no atom moved is rough, since it adds the gain by relaxing as found on the relaxation's coarser k-points.", "Relaxing moves the nearest atoms: 6 Se by 0.11 Å outwards on average.", "The defect shifts the Fermi level of so small a cell, so the energy can lie 0.5 eV above a lone defect's.", "The final run's finer k-points raised the vacancy's energy by 0.12 eV, which is included. A learned potential (PET-OMat) gave DFT its first guesses, and found no other low minimum by pushing the atoms around this vacancy. Also relaxed: Bi1, 1.03 eV higher (its largest move is Bi's 0.44 Å); Bi2, 1.08 eV higher (its largest move is Bi's 0.63 Å and its shortest new contact is Bi–Bi at 3.55 Å). That comparison is only on the relaxation's coarser k-points. A further site was relaxed only with that potential, which puts Bi4 higher, though it can misrank them.", "The crystal lies above a mixture that has elemental Bi, so Bi's chemical potential in it may be above the element's, which would raise the energy by as much.", "The remaining notes are on the crystal's structure and ground state.", "The ground state's bands, in r²SCAN+rVV10, touch or overlap only slightly, and that functional can close a real gap.", "Spin–orbit coupling takes the ground state's density of states at the Fermi level from 0.06 to 0.13 per eV per atom."]}, "run_times": {"this_property": ["The learned potential PET-OMat, relaxations of a supercell with a vacancy (76 atoms, 4 defect positions): 43 s on 16 vCPUs (AMD EPYC).", "r²SCAN+rVV10 relaxation in a fixed cell, 6 runs (4 k-points): from 38 s to 2.8 min (both of those: 76 atoms, 8 steps) on 16 vCPUs, summing to 9.7 min.", "r²SCAN+rVV10 single point, 9 runs: from 63 s (76 atoms, 4 k-points, spin-polarised) to 5.3 min (76 atoms, 24 k-points) on 16 vCPUs, summing to 24 min.", "r²SCAN+rVV10 single point, 2 runs (76 atoms, 4 k-points, spin-polarised): 5 to 6 s each on one H100 GPU.", "r²SCAN+rVV10 single point, 6 runs: from 14 s (11 atoms, 28 k-points) to 13 min (76 atoms, 4 k-points, spin-polarised) on 4 vCPUs, summing to 20 min.", "Together these used 10 vCPU-hours and 11 s of an H100.", "Its runs, timed or not, include those on the perfect crystal, but not any shared ones behind its element's energy."]}}